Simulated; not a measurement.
{"formula": "BaTi4O9", "space_group": "Pmmn", "property": "large polarons", "method": {"name": "r²SCAN, by Fröhlich's model and Feynman's solution of it, from the band masses, the Born charges and the vibrations at Γ", "program": "dft", "known_error": "In our tests on six simple semiconductors and halides, the electrons' coupling lay within 20% of the value that follows from measurements in five (listed by Devreese, arXiv:cond-mat/0004497) and was half of it in CuCl (whose measured phonon we took from memory), and holes, edges of d or f bands and compounds of Pb, Bi or Po weren't tested."}, "notes": ["Masses are in electron masses, at the polar phonons' energy from each band edge, and α is the Fröhlich coupling. The model leaves out short-range forces, which can trap a carrier whatever its α.", "Here k is in the reciprocal vectors of the cell that is given.", "The remaining notes are on the crystal's structure and ground state.", "In a wide-gap oxide of Ti, V, Nb, Ta, Mo or W, the gap in r²SCAN is typically 0 to 15% below the measured edge of absorption, by our tests."], "structure": {"origin_choice": 2, "cell": {"a": 3.786, "b": 14.571, "c": 6.324}, "sites": [["Ba", "2a", 0.25, 0.25, 0.2117], ["Ti", "4e", 0.25, 0.538, 0.695], ["Ti", "4e", 0.25, 0.6284, 0.248], ["O", "2b", 0.25, 0.75, 0.1604], ["O", "4e", 0.25, 0.0104, 0.3485], ["O", "4e", 0.25, 0.0993, 0.7594], ["O", "4e", 0.25, 0.5957, 0.9378], ["O", "4e", 0.25, 0.6511, 0.543]], "relaxed_in": "r²SCAN", "starting_structure": "a calculated one from the Materials Project"}, "values": {"electron_frohlich_coupling": 3.94, "electron_polaron_binding_meV": 309, "electron_polaron_mass_m_e": 7.6, "hole_frohlich_coupling": null, "hole_polaron_binding_meV": null, "hole_polaron_mass_m_e": null, "mean_longitudinal_polar_phonon_meV": 75}, "ground_state": {"method": "r²SCAN", "program": "dft", "energy_above_hull_meV_per_atom": 9, "magnetic_order": "none"}, "notes_on_the_results": {"notes": ["ε∞ is 5.21 and ε₀ is 46.1, and 1/ε∞ − 1/ε₀, as a mean over directions, is 0.170. The longitudinal polar modes that screen most lie between 38 and 114 meV. One mean stands for them only roughly.", "Electrons, at Γ: the conductivity mass is 2.5, and α uses ⟨√m⟩² = 2.7. Summed over the polar modes, α is 3.94, and with a mean phonon of 74 meV the length √(ħ/2mω) is 4.4 Å. The polaron is bound by 309 meV, and its mass is 7.6. With the band's anisotropy, the coupling adds to the polaron's mass, to first order, as α = 4.76 would in a round band. By direction and band, the masses run from about 1.1 to 5.8 or more, so one mass stands for them only roughly. So heavy a carrier, with so short a length, may really be a small polaron, which this model doesn't describe. The band is no ellipsoid, and by a rough estimate its warping could change the polaron's mass by a tenth to a fifth.", "Holes, at the zone-boundary point k = (0.5, 0.5, 0.5): the conductivity mass is 6.1, and α uses ⟨√m⟩² = 5.3, over 2 bands. Summed over the polar modes, α is 5.58, and with a mean phonon of 74 meV the length √(ħ/2mω) is 3.1 Å. The polaron is bound by 455 meV, and its mass is 45. With the band's anisotropy, the coupling adds to the polaron's mass, to first order, as α = 7.02 would in a round band. The bands' mixing, which is left out, would make the polaron heavier. By direction and band, the masses run from about 2.0 to 19 or more, so one mass stands for them only roughly. The polaron's binding and mass are unsure, since so strongly coupled a carrier may well trap itself and hop, which a large polaron's model doesn't describe. Many carriers would lie further from the edge than the band was followed, so the conductivity mass and the polaron's mass are rough. None of these numbers for the holes counts as a value, since in r²SCAN another valley at the zone-boundary point k = (0.5, 0.5, 0), or a flat stretch of the band, lies within 0.05 eV of their edge, and the model leaves that out.", "Each band within 0.12 eV of an edge is calculated out to 0.4 Å⁻¹ from it, and interpolated smoothly between the calculated directions. The conductivity mass is from the carriers' mean squared speed in those bands, by Boltzmann's weights. Their kT is set to two fifths of the phonons' energy, so that a parabolic band's current would be carried at that energy.", "For the coupling and the range of masses, a band is taken as a parabola in each direction, which understates α and the polaron's mass where it flattens further out. Where it doesn't reach the phonons' energy, the parabola is fitted where it comes nearest to that, and is rough. In the coupling, a split-off band counts by its Boltzmann factor at 300 K, or is left out if it's over 0.04 eV away and flat in some direction. A polaron's mass is the conductivity mass times the factor that Feynman's whole solution gives for the ellipsoid that best fits its band."]}, "run_times": {"this_property": ["r²SCAN DFPT Γ-point phonons, permittivity and Born charges with their ground state (28 atoms, 24 k-points, 288-point k-mesh for the field's response in a reduced basis): 27 min on 16 vCPUs (AMD EPYC).", "r²SCAN single point with band energies, 2 runs (28 atoms, 24 k-points, bands at 56 k-points): 9 to 20 s each on 16 vCPUs.", "r²SCAN single point with band energies, 3 runs (28 atoms, 24 k-points, bands at 11 k-points): 10 to 11 s each on 4 vCPUs (AMD EPYC), summing to 32 s.", "Together these used 7.2 vCPU-hours."]}}